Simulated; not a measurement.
{"formula": "Sc6RhGa5", "space_group": "Cmmm", "property": "plasma frequency and Fermi velocity", "method": {"name": "r²SCAN", "program": "The DFT code and BoltzTraP2 26.3.1", "known_error": "In our tests on 28 metals, its plasma frequencies missed the measured ones by 13% in the median and were mostly too high, most of all in the magnets Fe and FeSn, at 1.7 and 2.6 times the measured."}, "notes": ["BoltzTraP2 interpolated the bands from 7476 irreducible k-points. The sums over the Fermi surface are at 300 K, without spin–orbit coupling. The plasma frequency is Drude's, unscreened. All electrons are taken to have one mean free path λ, which isn't calculated. Correlations that make electrons heavier are left out."], "values": {"plasma_frequency_eV": 2.5, "rms_fermi_velocity_1e5_m_per_s": 3.31, "resistivity_times_mean_free_path_1e-16_ohm_m2": 29.5, "lowest_plasma_frequency_eV": 2.25, "highest_plasma_frequency_eV": 2.67, "resistivity_times_mean_free_path_along_best_axis_1e-16_ohm_m2": 25.8, "resistivity_times_mean_free_path_along_worst_axis_1e-16_ohm_m2": 39.7}, "structure": {"cell": {"a": 4.709, "b": 14.117, "c": 6.609}, "sites": [["Sc", "4k", 0, 0, 0.2492], ["Sc", "8n", 0, 0.3358, 0.2452], ["Rh", "2b", 0.5, 0, 0], ["Ga", "2c", 0.5, 0, 0.5], ["Ga", "4i", 0, 0.1636, 0], ["Ga", "4j", 0, 0.17, 0.5]], "relaxed_in": "r²SCAN", "starting_structure": "a calculated one from the Alexandria database"}, "ground_state": {"method": "r²SCAN", "program": "dft", "energy_above_hull_meV_per_atom": 41, "magnetic_order": "none"}, "notes_on_the_results": {"notes": ["The plasma frequency is 2.67 eV along a, 2.56 along c and 2.25 along b, with a root mean square of 2.50. On their own k-mesh, these sums have 0.40 states per eV and atom at the Fermi level.", "The resistivity times λ is 25.8 × 10⁻¹⁶ Ω m² along c, 26.5 along a and 39.7 along b, with a harmonic mean of 29.5."]}, "run_times": {"this_property": ["r²SCAN single point with band energies, 16 runs (12 atoms, 192 k-points): from 10 s (bands at 70 k-points) to 56 s (bands at 1,495 k-points) on 16 vCPUs, summing to 8.6 min.", "BoltzTraP2, band interpolation and Boltzmann transport, 5 runs (12 atoms): from 3 s (6 bands, 70 irreducible k-points) to 48 s (8 bands, 2,800 irreducible k-points) on 4 vCPUs (AMD EPYC), summing to 66 s.", "BoltzTraP2, band interpolation and Boltzmann transport (12 atoms, 8 bands, 7,476 irreducible k-points): 3.0 min on 32 vCPUs (AMD EPYC).", "Together these used 4.0 vCPU-hours."]}}